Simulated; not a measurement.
{"formula": "Y5PtSb2", "space_group": "Pnma", "property": "Bader charges", "method": {"name": "r²SCAN+rVV10, with Bader's analysis of the density", "program": "our DFT code", "known_error": "In our tests on over 100 crystals, our DFT code's and VASP's mean charges of an element differed by 0.01 e in the median, and by about 0.3 e at most, in perchlorates, where our DFT code's match a calculation with all the electrons."}, "notes": ["Sites are numbered by element in the order of the structure's list, and are given only where an element's atoms differ by 0.05 e or more.", "A Bader charge is not an oxidation state: in a salt it's usually smaller, and in an alloy it also counts how the atoms share the space.", "Our own script averages the atoms' charges, and gives any maximum of the density on a bond between two like atoms of a non-metal or metalloid to those atoms.", "Electrons between the atoms, as in an electride, count as an atom's unless the density has a maximum there.", "The values leave out spin–orbit coupling."], "caution": "The crystal's structure or ground state is in some doubt; see the notes after the results.", "values": {"mean_charges_e": {"Y": 1.45, "Pt": -3.07, "Sb": -2.08}, "charges_of_unlike_sites_e": {"Y1": 1.32, "Y2": 1.61, "Y3": 1.5, "Y4": 1.4}, "mean_basin_volumes_Å3": {"Y": 18.7, "Pt": 39.9, "Sb": 41.6}}, "structure": {"cell": {"a": 12.261, "b": 8.846, "c": 7.988}, "sites": [["Y", "4c", -0.0002, 0.25, 0.0461], ["Y", "4c", 0.2118, 0.25, 0.3319], ["Y", "4c", 0.3053, 0.25, 0.8622], ["Y", "8d", 0.0712, 0.0437, 0.6799], ["Pt", "4c", 0.4883, 0.25, 0.0777], ["Sb", "8d", 0.1732, 0.5072, 0.0606]], "relaxed_in": "r²SCAN+rVV10", "starting_structure": "a calculated one from the Materials Cloud three-dimensional crystals database, as copied in the data set Massive Atomic Diversity"}, "ground_state": {"method": "r²SCAN+rVV10", "program": "our DFT code", "energy_above_hull_meV_per_atom": 0, "magnetic_order": "ferromagnetic", "kind_of_order_is_decided_in_this_method": false}, "notes_on_the_results": {"notes": ["The remaining notes are on the crystal's structure and ground state.", "The magnetic order is undecided, since no order with opposed spins was tried. DFT often gives a metal weak moments that the real one lacks, so this one's may not be real."]}, "run_times": {"this_property": ["Our DFT code, r²SCAN+rVV10 single point with Bader charges (32 atoms, 96 k-points, spin-polarised): 4.0 min on 16 vCPUs (AMD EPYC)."]}}